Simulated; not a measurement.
{"material": "amorphous SiO₂/largely crystalline HfO₂ with an oxide layer of 50% Sc and 50% Sr", "family": "dipole layers between amorphous silica and largely crystalline hafnia", "design": {"dopant": "Sr", "codopant": "Sc", "share": 50}, "added_cations_1e14_per_cm2": {"Sc": 3.63, "Sr": 3.63}, "method": "Learned potentials made this structure. NEP89 quenched the two films, and PET-MAD relaxed them, and then, with every mass set to 25 u, melted the middle of the stack at 5000 K, held it at 3200 K for 4.5 ps, cooled it to 1400 K in 9 ps and then to 100 K, and relaxed it. r²SCAN at 500 eV (PAW, Γ point, dipole correction) then relaxed it for up to 12 steps, towards 0.12 eV/Å. Atoms tagged 0 stayed where the potentials put them, and those tagged 2 moved as one body. The undoped stacks' and crystalline oxides' values were calculated beforehand in the DFT code, with the same PAW files. A threshold shift is the vacuum step of a blank, which is the same stack with a layer of HfO₂, less this stack's.", "check_against_measurements": "This method missed its check: for six elements, differences between mean shifts were 0.32 V off, where 0.25 was allowed and predicting no change gives 0.44. That supports a large change's direction, and not its size. The other quantities are unchecked. Measured with Sc alone, in other stacks: −0.05 V for a whole film of its oxide, with fixed charge taken out (Adachi et al., ECS Transactions 11(4), 157, 2007). Measured with Sr alone, in other stacks: the most negative of five caps of unknown dose (Kirsch et al., Applied Physics Letters, 2008), whose shifts were 0.25 to 0.6 V in size (Sivasubramani et al., VLSI Symposium 2007).", "limits": "There is no silicon channel, gate metal or fixed charge, and the layer was put at the interface by hand. The potentials have no explicit long-range electrostatics. PET-MAD's energies favour large dipoles more than r²SCAN's do, so it probably exaggerates differences between layers. The slab's free faces can set its gap. The melt's height is fixed by an assumed volume for each oxide, which the added thickness mostly repeats.", "note": "This is one small glass. Its step scatters from glass to glass by 0.6 to 1.2 V, depending on the layer, so only the mean of many is a prediction. A state's shares are as the DFT code divides it among the atoms, and another division would give other shares.", "zero_of_the_shifts": "The blank only adds HfO₂ to HfO₂, which should shift nothing, yet its vacuum step lies 0.26 ± 0.05 V from that of the stack with no layer, for an unknown cause. So the zero of these shifts is unsure by about that much, and those from the blank were mostly more negative than the measured ones.", "threshold_shift_of_all_cells_V": {"mean": -0.715, "standard_error": 0.079, "cells": 128, "mean_from_the_stack_with_no_layer": -0.45}, "r2SCAN": {"vacuum_step_hafnia_less_silica_eV": -0.048, "slab_gap_eV": 3.866, "highest_filled_state_shares": {"O": 0.95, "Si": 0.0, "Hf": 0.05, "Sc": 0.0, "Sr": 0.0}, "lowest_empty_state_shares": {"O": 0.59, "Si": 0.11, "Hf": 0.21, "Sc": 0.04, "Sr": 0.06}, "threshold_shift_V": -1.627, "largest_force_left_eV_per_angstrom": 0.05, "dopants": {"Sc": {"effective_coordination_number": 4.88, "oxygen_bond_angstrom": 2.051, "share_of_its_oxygens_on_Si": 0.53, "share_of_its_oxygens_on_Hf": 0.71}, "Sr": {"effective_coordination_number": 5.51, "oxygen_bond_angstrom": 2.575, "share_of_its_oxygens_on_Si": 0.33, "share_of_its_oxygens_on_Hf": 0.75}}, "Si_O_Si_bridges": 41, "oxygens_on_one_Si": 14, "O_O_bonds": 0}, "structure_from_the_learned_potentials": {"cell_angstrom": [10.5, 10.5, 29.0], "elements": "O O O Si O O O Si Si Si O O O O Si O O O O O O O O O O Si Si O O O Si Si O Si O O Si O O O Si Si Si O Si O O Si O O O O O O O O Si O Si O O Si Si O Si O Si Si O Si O O O Hf O O Hf O O Hf O O O Hf O O Hf Hf Hf O O Hf Hf O O O Hf Hf O O O O O O O Hf O Hf Hf Hf O O O O O O O Hf O O Hf O O Hf O Hf O O O Hf Hf O Hf O O O O O O O O Hf Hf O O Sc O Sr O O Sc O O Sr Sr O O Sc Sc Sr O O", "tags": "100111011010110110000010100110101110001000001010011100100010110000110111221221111112122221112211212222122111121212221111221121111111212112222121111111111111111111", "positions_angstrom": [[7.24, 1.643, 12.293], [8.244, 7.063, 5.158], [1.873, 1.411, 6.977], [3.27, 3.338, 14.065], [1.942, 1.161, 11.284], [2.245, 6.508, 10.251], [1.326, 9.439, 7.246], [7.165, 5.958, 10.852], [10.004, 2.749, 9.656], [7.905, 9.722, 8.453], [7.304, 3.198, 14.905], [9.821, 8.393, 6.436], [8.193, 7.327, 11.113], [0.268, 6.334, 12.058], [4.308, 3.884, 6.366], [2.077, 3.265, 12.86], [5.791, 3.097, 10.106], [9.495, 9.501, 8.783], [7.973, 9.884, 5.242], [5.726, 4.216, 5.643], [7.394, 2.097, 5.51], [3.8, 10.243, 7.471], [9.425, 0.912, 13.582], [7.485, 3.846, 7.559], [7.257, 5.805, 9.267], [7.238, 3.66, 5.946], [0.405, 1.994, 6.726], [0.848, 3.278, 10.366], [7.821, 4.86, 11.844], [1.698, 5.361, 7.713], [5.986, 7.344, 12.866], [2.68, 9.256, 8.094], [3.326, 3.569, 10.585], [2.294, 10.074, 11.133], [9.353, 1.741, 10.761], [7.784, 0.582, 7.572], [1.443, 4.853, 6.182], [3.001, 4.612, 5.672], [4.839, 7.684, 13.87], [8.394, 4.509, 5.168], [8.338, 4.94, 8.417], [3.43, 1.327, 7.367], [1.965, 6.646, 8.652], [0.536, 7.417, 8.709], [7.683, 8.884, 11.22], [4.382, 4.26, 7.97], [9.226, 4.151, 9.477], [0.031, 8.687, 7.839], [7.431, 8.528, 7.415], [2.552, 9.831, 9.57], [3.634, 9.889, 11.994], [6.46, 8.835, 12.262], [0.649, 3.451, 6.09], [0.347, 5.81, 5.379], [7.056, 9.572, 9.83], [4.195, 2.248, 6.279], [9.213, 5.822, 5.694], [9.158, 5.789, 7.321], [3.909, 0.85, 15.92], [9.852, 1.128, 5.846], [3.259, 7.976, 15.664], [2.08, 2.8, 11.273], [8.248, 0.815, 6.018], [3.086, 7.684, 8.033], [8.273, 8.459, 5.999], [10.147, 2.132, 8.122], [1.545, 7.214, 11.567], [4.423, 3.346, 9.363], [3.798, 1.894, 8.839], [8.735, 1.021, 12.115], [1.255, 8.844, 11.466], [5.742, 6.475, 11.459], [9.24, 1.07, 21.566], [5.317, 9.907, 22.267], [8.089, 1.713, 18.664], [4.043, 2.764, 23.465], [5.516, 6.227, 21.954], [1.505, 9.606, 14.549], [9.628, 7.921, 21.14], [1.814, 1.025, 18.9], [3.122, 2.473, 19.155], [0.438, 4.709, 18.664], [2.244, 7.67, 17.947], [2.936, 7.79, 23.211], [8.771, 9.922, 11.704], [1.148, 4.44, 21.772], [5.41, 2.694, 21.924], [7.87, 1.027, 23.103], [0.479, 6.436, 21.754], [10.031, 9.273, 16.568], [9.91, 5.036, 14.35], [6.721, 7.967, 19.279], [2.696, 4.443, 23.074], [3.497, 9.745, 23.66], [9.092, 3.805, 21.073], [7.275, 6.962, 20.936], [0.078, 2.638, 22.031], [9.213, 0.145, 18.041], [6.116, 8.176, 22.756], [6.965, 6.015, 23.452], [3.902, 4.347, 21.429], [6.431, 4.413, 21.548], [5.25, 1.399, 16.665], [8.83, 9.548, 23.065], [1.242, 8.385, 22.302], [2.203, 4.362, 19.674], [0.772, 2.521, 20.063], [1.573, 8.889, 16.356], [5.322, 8.224, 15.926], [8.091, 7.649, 22.626], [4.973, 6.192, 16.36], [9.239, 2.697, 23.584], [4.716, 3.43, 13.388], [1.565, 2.773, 23.637], [1.667, 6.198, 23.516], [1.22, 0.781, 22.096], [2.898, 9.925, 19.532], [9.602, 3.204, 19.003], [8.023, 9.266, 18.685], [5.061, 6.495, 19.727], [10.328, 9.877, 21.503], [3.97, 7.817, 21.553], [7.157, 8.931, 15.459], [7.164, 2.474, 16.772], [6.254, 0.084, 23.842], [5.497, 5.335, 18.1], [5.589, 9.295, 20.304], [0.142, 10.265, 19.516], [7.082, 6.524, 13.706], [3.462, 8.017, 19.509], [8.875, 9.677, 14.913], [4.426, 10.087, 15.035], [8.002, 4.341, 22.95], [3.386, 5.026, 18.181], [6.533, 0.966, 21.538], [2.046, 6.394, 20.339], [1.05, 6.781, 15.756], [6.764, 2.78, 23.433], [9.395, 6.073, 22.962], [3.92, 0.968, 21.589], [4.121, 6.055, 23.474], [9.002, 6.278, 13.12], [2.796, 1.163, 23.235], [6.087, 3.497, 18.129], [2.48, 7.061, 12.882], [1.303, 5.824, 14.05], [2.68, 4.612, 14.936], [10.133, 2.604, 15.298], [9.387, 7.994, 13.979], [2.691, 0.288, 16.962], [6.666, 3.444, 13.111], [3.152, 2.007, 15.007], [8.812, 3.742, 17.166], [5.15, 0.772, 19.062], [9.396, 6.11, 16.891], [8.447, 0.863, 16.192], [7.207, 6.429, 17.992], [3.164, 8.913, 13.756], [2.886, 6.151, 16.596], [5.38, 0.835, 10.917], [0.2, 1.714, 17.717], [5.059, 8.517, 17.914]]}, "structure_after_r2SCAN": {"cell_angstrom": [10.5, 10.5, 29.0], "elements": "O O O Si O O O Si Si Si O O O O Si O O O O O O O O O O Si Si O O O Si Si O Si O O Si O O O Si Si Si O Si O O Si O O O O O O O O Si O Si O O Si Si O Si O Si Si O Si O O O Hf O O Hf O O Hf O O O Hf O O Hf Hf Hf O O Hf Hf O O O Hf Hf O O O O O O O Hf O Hf Hf Hf O O O O O O O Hf O O Hf O O Hf O Hf O O O Hf Hf O Hf O O O O O O O O Hf Hf O O Sc O Sr O O Sc O O Sr Sr O O Sc Sc Sr O O", "tags": "100111011010110110000010100110101110001000001010011100100010110000110111221221111112122221112211212222122111121212221111221121111111212112222121111111111111111111", "positions_angstrom": [[7.374, 1.731, 12.297], [8.244, 7.063, 5.158], [1.873, 1.411, 6.977], [3.407, 3.514, 13.983], [1.953, 1.24, 11.266], [2.274, 6.56, 10.247], [1.326, 9.439, 7.246], [7.273, 6.061, 10.859], [10.077, 2.8, 9.636], [7.905, 9.722, 8.453], [7.538, 3.396, 14.81], [9.821, 8.393, 6.436], [8.288, 7.43, 11.07], [0.342, 6.426, 12.049], [4.308, 3.884, 6.366], [2.173, 3.355, 12.826], [5.866, 3.055, 10.026], [9.495, 9.501, 8.783], [7.973, 9.884, 5.242], [5.726, 4.216, 5.643], [7.394, 2.097, 5.51], [3.8, 10.243, 7.471], [9.626, 1.029, 13.521], [7.485, 3.846, 7.559], [7.302, 5.841, 9.276], [7.238, 3.66, 5.946], [0.405, 1.994, 6.726], [0.939, 3.359, 10.297], [7.942, 4.97, 11.846], [1.698, 5.361, 7.713], [6.076, 7.451, 12.847], [2.68, 9.256, 8.094], [3.42, 3.6, 10.574], [2.293, 10.155, 11.098], [9.462, 1.8, 10.746], [7.784, 0.582, 7.572], [1.443, 4.853, 6.182], [3.001, 4.612, 5.672], [4.931, 7.816, 13.835], [8.394, 4.509, 5.168], [8.338, 4.94, 8.417], [3.43, 1.327, 7.367], [1.965, 6.646, 8.652], [0.536, 7.417, 8.709], [7.767, 8.973, 11.208], [4.382, 4.26, 7.97], [9.266, 4.178, 9.456], [0.031, 8.687, 7.839], [7.431, 8.528, 7.415], [2.518, 9.888, 9.536], [3.655, 9.964, 11.917], [6.537, 8.939, 12.234], [0.649, 3.451, 6.09], [0.347, 5.81, 5.379], [7.084, 9.636, 9.836], [4.195, 2.248, 6.279], [9.213, 5.822, 5.694], [9.158, 5.789, 7.321], [4.153, 1.064, 15.825], [9.852, 1.128, 5.846], [3.468, 8.255, 15.66], [2.143, 2.872, 11.247], [8.248, 0.815, 6.018], [3.086, 7.684, 8.033], [8.273, 8.459, 5.999], [10.147, 2.132, 8.122], [1.592, 7.323, 11.545], [4.477, 3.326, 9.343], [3.798, 1.894, 8.839], [8.859, 1.105, 12.102], [1.241, 8.936, 11.42], [5.845, 6.562, 11.457], [9.532, 1.339, 21.466], [5.608, 10.176, 22.167], [8.36, 1.967, 18.579], [4.334, 3.033, 23.365], [5.807, 6.497, 21.854], [1.633, 9.796, 14.536], [9.924, 8.194, 21.027], [2.096, 1.296, 18.813], [3.411, 2.733, 19.054], [0.712, 4.964, 18.574], [2.482, 7.9, 17.911], [3.228, 8.059, 23.111], [8.854, 10.008, 11.691], [1.44, 4.709, 21.672], [5.701, 2.963, 21.824], [8.161, 1.297, 23.003], [0.77, 6.706, 21.654], [10.243, 9.443, 16.559], [10.084, 5.209, 14.391], [6.98, 8.224, 19.175], [2.987, 4.712, 22.974], [3.788, 10.014, 23.56], [9.385, 4.074, 20.955], [7.567, 7.241, 20.822], [0.369, 2.908, 21.931], [9.484, 0.387, 17.974], [6.407, 8.445, 22.656], [7.256, 6.284, 23.352], [4.194, 4.616, 21.329], [6.722, 4.682, 21.447], [5.501, 1.622, 16.548], [9.122, 9.818, 22.965], [1.533, 8.654, 22.202], [2.482, 4.613, 19.604], [1.064, 2.786, 19.965], [1.803, 9.143, 16.384], [5.549, 8.45, 15.84], [8.382, 7.918, 22.526], [5.189, 6.431, 16.264], [9.53, 2.966, 23.484], [4.843, 3.574, 13.276], [1.856, 3.042, 23.537], [1.958, 6.468, 23.415], [1.512, 1.05, 21.996], [3.176, 10.198, 19.428], [9.883, 3.444, 18.906], [8.274, 9.56, 18.659], [5.344, 6.751, 19.622], [10.619, 10.147, 21.403], [4.261, 8.086, 21.453], [7.374, 9.176, 15.343], [7.438, 2.699, 16.691], [6.545, 0.354, 23.742], [5.749, 5.588, 17.994], [5.829, 9.544, 20.185], [0.431, 10.523, 19.413], [7.196, 6.679, 13.695], [3.753, 8.292, 19.432], [9.137, 9.846, 14.876], [4.634, 10.318, 14.895], [8.294, 4.61, 22.85], [3.657, 5.27, 18.102], [6.825, 1.235, 21.438], [2.345, 6.647, 20.259], [1.284, 7.006, 15.735], [7.055, 3.049, 23.333], [9.686, 6.342, 22.862], [4.211, 1.237, 21.489], [4.412, 6.325, 23.373], [9.118, 6.395, 13.168], [3.087, 1.433, 23.135], [6.352, 3.752, 18.005], [2.56, 7.247, 12.839], [1.432, 6.032, 14.052], [2.853, 4.807, 14.836], [10.408, 2.796, 15.224], [9.574, 8.1, 13.979], [2.955, 0.507, 16.881], [6.808, 3.564, 13.065], [3.334, 2.207, 14.952], [9.075, 3.975, 17.07], [5.423, 1.041, 18.971], [9.694, 6.36, 16.932], [8.715, 1.074, 16.116], [7.434, 6.719, 17.843], [3.286, 9.081, 13.743], [3.117, 6.391, 16.538], [5.458, 0.896, 11.053], [0.474, 1.961, 17.614], [5.301, 8.769, 17.809]]}, "run_times": ["melt and quench of 2 cells with the learned potential PET-MAD, 64 runs (162 atoms): 1,805 to 4,701 s each on 4 vCPUs (AMD EPYC, Intel Xeon).", "r²SCAN relaxation, 128 runs (162 atoms): 118 to 1,779 s each on 16 vCPUs (AMD EPYC, Intel Xeon).", "HSE06 single point, 4 runs (162 atoms): 430 to 992 s each on 16 vCPUs (AMD EPYC, Intel Xeon)."]}